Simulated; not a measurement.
{"defect": "interstitial O", "place": "5.2 Å into the amorphous GeO₂ from interface 1, Ge(001) under GeO₂", "stack": "GeO₂ on Ge(001)", "series": ["interstitial O in a stack of GeO₂ on Ge(001), by its depth at interface 1, Ge(001) under GeO₂"], "model": "The clean cell has 193 atoms and is 11.4 × 11.4 Å in the plane. It repeats 18 Å of Ge and 11 Å of amorphous GeO₂, with no vacuum. In the plane the Ge has r²SCAN's lattice constant (a = 5.677 Å). The film is one small, fully bonded network of about 3.6 g/cm³, which stands in for the glass. The channel's atoms with one, two and three bonds to O number 4, 4 and 0 at interface 1, and 1, 4 and 3 at interface 2. The cell is one of 48 networks that were annealed by switching bonds under a model of springs, with six H atoms on chosen sorts of site. The learned potential PET-MAD relaxed the lowest, and r²SCAN chose among eight for a low energy, a clean gap, a small field in the channel and a usual density. The cell was aged until 47 anneals and pushes with PET-MAD proposed nothing that r²SCAN put 0.01 eV lower. r²SCAN then relaxed its atoms and its period. A real interface has many local structures, and this is only one.", "method": "Plane-wave PAW DFT in our DFT code, with waves that fade out about a cutoff of 510 eV and end at 561, the one k-point (¼, ¼, ¼) and 0.01 eV of Gaussian smearing. The meta-GGA r²SCAN and the screened hybrid HSE06 each relaxed all the atoms, at a fixed lattice. The learned potential PET-MAD, which knows no charge, relaxed 116 starts near this site and proposed 32 forms. Rough neutral single points, and then the relaxed states' orbitals, suggested which charges could be stable with the Fermi level between about -1.6 and 1.8 eV on HSE06's scale below. No charge past ±4 was tried, nor past ±2 in a cell that differs from the clean one only by an O atom or an added H. r²SCAN relaxed the likeliest forms, and some that were built by rule, with the charge 0, −1 or −2. In each charge that it held, it also relaxed any new form among the lowest two that another learned potential found from those forms and 32 or more distortions. That search had two rounds, whose starts and forms are counted together, repeats included. The second had more and other distortions, and handed up to twice as many forms to r²SCAN. HSE06 relaxed the lowest of them and further starts, with the charge 0, −1 or −2. Each charge's lowest state was then solved again, in every functional, with a free spin and a search for lower electronic states. A charge counts only if it stays at the defect. Its periodic images are removed by this study's own solution of Komsa and Pasquarello's model, with a Gaussian charge and a fitted dipole between layers of calculated permittivity, lined up at the far atoms. As a check, HSE06 relaxed each state again in a cell of twice the area, without that search. A layer's band edges are calculated apart, in the same functional on a k-mesh, and lined up by the potential at its inner atoms. They are the bulk material's, and lack a thin layer's confinement, though a monolayer's are those of the lone sheet. A crystal's have r²SCAN's shift from spin–orbit coupling, which nothing else has, and a glass's lie in the tails of its bands. No energy has vibrations or temperature.", "known_errors": "Against 10 measured levels of dangling bonds at Si and SiC under SiO₂, HSE06 was 0.58 eV off on average (28% of the gap). That failed our check, as it did no better between like cases than predicting no change. On Si its +1/0 levels were on average 0.31 eV too low (28%), and its 0/−1 levels 0.13 eV too high (12%). On SiC those of a C adatom over a second-layer C, which may not be the measured centre, were 2.01 eV too high (62%). Against 46 measured levels of main-group defects in bulk crystals, placed in the middle of such stacks' channels, HSE06 gave a value for 43, and was 0.13 eV off on average (7% of the gap). That missed our marks, but beat predicting no change between like cases. Against 24 measured levels of transition metals placed likewise, HSE06 was 0.18 eV off on average (13% of the gap). That passed our check. Against 9 measured levels in insulators, which are less surely assigned, HSE06 gave a value for 7, and was 0.54 eV off on average (8% of the insulator's calculated gap), mostly too low. That missed our marks, but beat predicting no change between like cases. Against 36 measured valence offsets at insulators, HSE06 was 0.73 eV off on average (36% of their size), mostly too low. That missed our marks, but beat predicting no change between like cases. HSE06's isotropic hyperfine couplings were a median of 22% from 9 measured ones. That missed our marks, but beat predicting no change between like cases. This stack's HSE06 barrier for holes from Ge into amorphous GeO₂, as a mean over its interfaces, is 0.64 eV (16%) under the median of 3 laboratories' measurements, which span 0.9 eV. A 4×4 k-mesh moved r²SCAN's formation energies of seven defects by up to 0.03 eV (about 1%) in a stack on Si that is 12 Å wide, and a Si vacancy's by 0.18 eV (about 5%) in one of 11 Å. The search for forms had one round unless the method says two, and it can miss a lower one, above all in a glass. After one round, a harder search put some charge over 0.1 eV lower in r²SCAN in 18 of 70 random defects, by 0.55 eV on average (19% of those formation energies) and up to 1.3. After two, a third round did so in 8 of 50 others, by 0.47 eV on average (23% of those formation energies) and up to 1.0. A state with fewer than two unpaired electrons had our DFT code's light search for lower electronic states, and its standard one lowered none of 180 such states. In 139 defects, VASP's r²SCAN levels on the same structures differed by 0.02 eV on average (0.8% of the first layer's HSE06 gap).", "notes": ["In HSE06's charge −2 the added atom has displaced one of the stack's own, which leaves O139 as the interstitial. ", "The defect may have further levels in its own layer's wider gap, since a charge whose orbital lies in the bands of Ge can't be kept on it here.", "In charge −2 it lies 2.3 Å into the amorphous GeO₂ from interface 1, Ge(001) under GeO₂."], "conventions": "Edges, levels and orbitals count from each functional's own valence edge of Ge, where that layer comes nearest to the defect. A formation energy has the Fermi level there, and exchanges atoms with O₂ molecules. Atoms keep their numbers in the clean stack. The near atoms' places count from the defect's centre, with z across the layers. Each is at its periodic image nearest that, so a bond may cross the cell's edge. An IAO charge is an atom's charge in our DFT code's intrinsic atomic orbitals. A distortion includes any shift of whole layers against each other, which so small a cell can exaggerate.", "band_edges_eV": {"HSE06": {"Ge": {"valence": 0.0, "conduction": 0.67}, "amorphous GeO₂": {"valence": -3.4, "conduction": 1.79}}, "HISS": {"Ge": {"valence": 0.0, "conduction": 0.93}, "amorphous GeO₂": {"valence": -3.9, "conduction": 2.38}}, "TASK": {"Ge": {"valence": 0.0, "conduction": 0.73}, "amorphous GeO₂": {"valence": -2.99, "conduction": 2.24}}, "r²SCAN": {"Ge": {"valence": 0.0, "conduction": 0.26}, "amorphous GeO₂": {"valence": -2.72, "conduction": 1.22}}, "G₀W₀ from HSE06, in the bulk crystal, on HSE06's scale, with no like correction to the defect's levels": {"known_error": "G₀W₀'s edges aren't shown to be better than the hybrids'.", "Ge": {"valence": -0.51, "conduction": 0.27}}}, "lowest held charges as the Fermi level rises through the gap of Ge": {"HSE06": ["0", "−2"], "HISS": ["0", "−2"], "TASK": ["−2"], "r²SCAN": ["−2"]}, "charge_transition_levels": [{"charges": "0/−2", "eV": {"HSE06": 0.24, "HISS": 0.6, "TASK": -0.08, "r²SCAN": -0.17}, "against Ge": {"in the gap": ["HSE06", "HISS"], "under the valence edge": ["TASK", "r²SCAN"]}, "in_HSE06": {"both_charges_can_be_the_lowest": true, "mass_weighted_distortion_angstrom_root_u": 24.5, "note": "The two charges differ in their bonds, so the distortion and any relaxation energy include that rebonding, which may have a barrier.", "from the edges of Ge, eV": {"over_valence": 0.24, "under_conduction": 0.43}, "from the edges of amorphous GeO₂, eV": {"over_valence": 3.64, "under_conduction": 1.55}, "eV in a cell of twice the area": 0.22}}], "charge_states": [{"charge": "0", "formation_energy_eV": {"HSE06": 0.95, "HISS": 0.87, "r²SCAN": 0.87}, "in_HSE06": {"net_spin_moment_mu_B": 0, "atoms": [{"atom": "O194", "bonds_angstrom": {"O193": 1.435, "Ge125": 1.774}, "bond_angles_degrees": [108.3], "iao_charge": -0.41}, {"atom": "Ge125", "bonds_angstrom": {"O132": 1.746, "O186": 1.753, "O136": 1.763, "O194": 1.774}, "bond_angles_degrees": [98.1, 104.3, 109.2, 110.9, 111.7, 120.0], "iao_charge": 1.64, "iao_charge_in_the_clean_stack": 1.65}, {"atom": "O193", "bonds_angstrom": {"O194": 1.435, "Ge110": 1.806}, "bond_angles_degrees": [113.8], "iao_charge": -0.44, "iao_charge_in_the_clean_stack": -0.81}], "new_bonds_angstrom": {"Ge125–O194": 1.77, "O193–O194": 1.43}, "broken_bonds_angstrom": {"Ge125–O193": 2.61}, "largest_move_of_a_host_atom_angstrom": {"within 5 Å": 0.85, "beyond": 0.33}, "localised_orbitals": [{"eV": -2.69, "spin": "both", "filling": 1.0, "share_on_the_near_atoms": 0.85, "largest_shares": {"O193": 0.36, "O194": 0.33, "O191": 0.08}}], "included_correction_for_periodic_images_eV": 0.0, "near_atoms_angstrom": {"O194": [0.0, 0.0, 0.0], "O193": [0.6, -0.64, 1.13], "Ge125": [-1.52, 0.75, 0.53], "Ge110": [2.05, 0.22, 1.77], "O167": [-1.85, -0.23, -2.14], "O185": [0.5, 1.07, -2.61], "O132": [-1.27, 1.69, 1.98], "O186": [-2.0, 2.06, -0.53], "O136": [-2.92, -0.25, 0.89], "O166": [3.05, 1.12, 0.65], "O155": [-1.59, -2.84, -0.84], "O191": [1.39, 1.23, 3.04], "Ge121": [-1.08, 0.83, -3.32], "Ge119": [-1.94, -1.96, -2.3], "O137": [3.46, -0.99, -0.9], "Ge113": [-0.31, 1.5, 3.4], "O153": [2.98, -1.1, 2.37]}}, "change of HSE06's formation energy in a cell of twice the area, eV": -0.06, "higher_forms_without_the_electronic_search": {"r²SCAN": [{"eV_higher": 0.61, "net_spin_moment_mu_B": 0, "new_bonds_angstrom": {"Ge124–O194": 1.79, "O186–O194": 1.45}, "broken_bonds_angstrom": {"Ge124–O186": 2.62}}, {"eV_higher": 0.75, "net_spin_moment_mu_B": 0, "new_bonds_angstrom": {"Ge112–O194": 1.78, "O139–O194": 1.47}, "broken_bonds_angstrom": {"Ge112–O139": 2.63}}]}}, {"charge": "−2", "formation_energy_eV": {"HSE06": 1.43, "HISS": 2.07, "r²SCAN": 0.52}, "in_HSE06": {"net_spin_moment_mu_B": 0, "atoms": [{"atom": "O194", "bonds_angstrom": {"Ge112": 1.732, "Ge118": 1.782}, "bond_angles_degrees": [125.5], "iao_charge": -0.86}, {"atom": "Ge112", "bonds_angstrom": {"O194": 1.732, "O155": 1.735, "O133": 1.752, "O157": 1.754}, "bond_angles_degrees": [101.8, 106.2, 107.9, 109.5, 109.9, 121.0], "iao_charge": 1.64, "iao_charge_in_the_clean_stack": 1.67}, {"atom": "O139", "bonds_angstrom": {"Ge119": 1.963, "Ge118": 1.992, "Ge115": 2.0}, "bond_angles_degrees": [89.9, 91.5, 139.0], "iao_charge": -0.9, "iao_charge_in_the_clean_stack": -0.86}], "new_bonds_angstrom": {"Ge112–O194": 1.73, "Ge115–O139": 2.0, "Ge118–O194": 1.78, "Ge119–O139": 1.96}, "broken_bonds_angstrom": {"Ge112–O139": 2.93}, "largest_move_of_a_host_atom_angstrom": {"within 5 Å": 2.32, "beyond": 0.22}, "included_correction_for_periodic_images_eV": 0.47, "near_atoms_angstrom": {"O193": [0.24, 0.03, 0.69], "Ge125": [-1.35, 0.8, 0.71], "Ge110": [1.78, 0.31, 1.56], "O186": [-1.72, 2.07, -0.44], "O185": [0.55, 0.91, -2.61], "O167": [-1.83, -0.47, -2.15], "O136": [-2.8, -0.2, 0.93], "O132": [-1.42, 1.78, 2.18], "O166": [2.99, 1.12, 0.56], "O155": [-1.51, -2.86, -0.83], "Ge121": [-1.09, 0.62, -3.24], "O191": [1.3, 1.21, 2.99], "O153": [2.6, -1.14, 2.13], "O137": [3.52, -1.07, -0.86], "Ge113": [-0.34, 1.6, 3.49], "Ge119": [-2.14, -2.31, -2.41], "Ge112": [-0.83, -4.45, -0.82], "O157": [-0.33, -4.81, 0.82], "O133": [0.57, -4.5, -1.88], "O139": [-2.79, -4.08, -2.96], "O194": [-1.79, 5.52, -1.22], "Ge115": [-4.69, -3.47, -2.89], "Ge118": [-3.31, 5.54, -2.14]}}, "change of HSE06's formation energy in a cell of twice the area, eV": -0.1, "higher_forms_without_the_electronic_search": {"r²SCAN": [{"eV_higher": 0.1, "net_spin_moment_mu_B": 0, "new_bonds_angstrom": {"Ge108–O194": 1.94, "Ge112–O194": 1.89, "Ge124–O194": 2.06}}]}}], "to_add_to_HSE06's_formation_energies_eV": {"with O from amorphous GeO₂ that is in equilibrium with the element Ge": 2.42}, "charges_tried_and_not_held": {"HSE06": {"−1": "a hole lay in the stack's own filled states, wholly or in part"}, "r²SCAN": {"−1": "a hole lay in the stack's own filled states, wholly or in part"}}, "agreement_of_the_functionals": {"formation_energies_of_one_sign": "2 of 2"}, "run_times": ["r²SCAN relaxation in our DFT code, 12 runs (193 to 194 atoms): 119 to 633 s each on 16 vCPUs (AMD EPYC, AMD EPYC 9755, Intel Xeon, Intel Xeon 6975P-C).", "search of the defect's forms with the learned potential PET-MAD, 2 runs (194 atoms): 323 to 665 s each on 16 vCPUs (AMD EPYC, Intel Xeon).", "r²SCAN single point with a search for lower states in our DFT code (193 atoms): 159 s on 16 vCPUs (AMD EPYC).", "r²SCAN rough single points on the proposed forms in our DFT code, 8 runs (194 atoms): 160 to 210 s each on 16 vCPUs (AMD EPYC, AMD EPYC 9755, Intel Xeon, Intel Xeon 6975P-C).", "relaxations with a learned potential, and not DFT, 4 runs (194 atoms): 5 to 10 s each on one shared H100.", "r²SCAN single point with a search for lower states in our DFT code, 2 runs (194 atoms): 13 to 20 s each on one H100.", "r²SCAN relaxation in our DFT code, 5 runs (193 to 194 atoms): 12 to 32 s each on one H100.", "HSE06 relaxation in our DFT code (193 atoms): 317 s on 32 vCPUs (AMD EPYC).", "HSE06 single point with a search for lower states in our DFT code (193 atoms): 48 s on one H200.", "HSE06 relaxation in our DFT code, 6 runs (194 to 387 atoms): 19 to 54 s each on one H100.", "HSE06 single point with a search for lower states in our DFT code, 2 runs (194 atoms): 43 to 45 s each on one H100.", "HISS single point with a search for lower states in our DFT code, 2 runs (194 atoms): 59 to 65 s each on one H100.", "HISS single point with a search for lower states in our DFT code (193 atoms): 60 s on one H200.", "TASK single point with a search for lower states in our DFT code, 2 runs (194 atoms): 13 to 14 s each on one H100.", "TASK single point with a search for lower states in our DFT code (193 atoms): 150 s on 16 vCPUs (AMD EPYC).", "HSE06 relaxation in our DFT code (386 atoms): 55 s on one H200."]}